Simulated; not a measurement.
{"formula": "In8As7P", "space_group": "F-43m", "property": "point defect", "of": {"defect": "Fe on In's site", "site": ["In", "16e", 0.6228, 0.6228, 0.6228]}, "method": {"name": "r²SCAN+rVV10 supercell at one k-point, searched from several starting structures in PBEsol, corrected for its size, and set against HSE06's band edges", "program": "VASP 6.6.1, with our DFT code for the band edges and the permittivity, and pydefect 0.10.1 for the correction", "known_error": "Twenty-nine levels of Ti to Cu, nearly all in tetrahedral semiconductors, were 0.2 eV from measured ones on average, but both in gaps of over 3.5 eV were 0.8 too high; formation energies were 0.5 eV off for Schottky and Frenkel pairs, nearly all in halides, and a like calculation of neutral oxygen vacancies was 0.8 eV off."}, "notes": ["Where Fe has a partly filled d or f shell, its levels are less sure, since r²SCAN misplaces such a shell.", "Only the nearest neighbours are listed, so longer bonds may be left out."], "caution": "Some of these results are doubtful; see the notes after them.", "values": {"host_band_gap_eV": 0.53, "stable_charges": [0], "transition_levels": [], "formation_energy_with_fermi_level_at_valence_band_top_eV": {"+1": 2.7, "0": 1.75, "-1": 2.39}, "formation_energy_with_fermi_level_in_mid_gap_eV": 1.75, "growth_for_these_energies": {"favours_the_defect": "most", "chemical_potentials_from_elements_at_0_K_eV": {"Fe": -0.26, "In": 0.0}, "in_equilibrium_with": ["solid InAs from the Materials Project", "solid FeP from the Materials Project"]}, "unpaired_electrons": {"0": 5}}, "structure": {"cell": {"a": 12.114}, "sites": [["In", "16e", 0.1251, 0.1251, 0.1251], ["In", "16e", 0.6228, 0.6228, 0.6228], ["As", "4a", 0, 0, 0], ["As", "24g", 0.5004, 0.25, 0.25], ["P", "4b", 0.5, 0.5, 0.5]], "relaxed_in": "r²SCAN+rVV10", "starting_structure": "an ordered model of a disordered alloy, made by putting other elements into a structure from the Materials Project or the Crystallography Open Database and relaxing it with the learned potential PET-OMat"}, "ground_state": {"method": "r²SCAN+rVV10", "program": "our DFT code", "energy_above_hull_meV_per_atom": 2, "magnetic_order": "none"}, "notes_on_the_results": {"notes": ["Charges from +3 to −3 were calculated, in a supercell of 64 atoms whose images lie 12.1 Å apart. There, at one mean-value k-point, away from Γ, VASP relaxed 31 defect structures with PBEsol, and then, with r²SCAN+rVV10, the best at each charge that the defect held. A relaxation stops, often at its first step in the second functional, once it is predicted to gain under 4 meV more in the first or 8 meV in the second, and that gain is counted. One that runs out of steps may have up to 50 meV left. The size correction (after Kumagai and Oba) uses a static permittivity of 14.5, from our DFT code's perturbation theory with r²SCAN. That functional gives this crystal a direct gap of only 0.26 eV, so the permittivity is a rough one, from a coarse k-mesh that avoids the points of high symmetry. Of two sites it is on the one that is lowest at a charge of −1, by 0.00 eV in PBEsol. Its other charges were started only there, and on another site its levels may differ.", "Aligned by the mean electrostatic potential, HSE06's valence-band top lies 0.15 eV below r²SCAN+rVV10's, and its conduction-band bottom 0.15 eV above r²SCAN+rVV10's, whose gap is 0.23 eV with the supercell's settings. Unless it is said below, a deep level stays put while those edges move, so its depth changes by that edge's shift.", "The defect is neutral at every Fermi level, with no level in the gap. No negative state was found to be stable in the gap (though the crossing (0/−1) lies only 0.11 eV inside the conduction band).", "At a charge of 0, with five unpaired electrons and 84% of the atoms' spin on one Fe, it has 1 P at 2.35 Å and 3 As at 2.42 to 2.45 Å, where In had 1 P at 2.58 Å and 3 As at 2.64 Å.", "These energies put the crystal 2 meV per atom above its competing phases of other formulas, which is within the functional's error, so it is taken as level with them, which narrows the chemical potentials' range or fixes them.", "With the Fermi level at the valence-band top, the formation energy is 3.85 eV at a charge of −2. By these runs that charge is never stable, and in a larger cell the defect may not keep it.", "The remaining notes are on the crystal's structure and ground state.", "In r²SCAN+rVV10, a gap as narrow as this crystal's is often half the real one, or less."]}, "run_times": {"this_property": ["Our DFT code, r²SCAN single point, 2 runs (16 atoms): 9 s (3×3×3 k-mesh) and 18 s (5×5×5 k-mesh) on 4 vCPUs (AMD EPYC).", "Our DFT code, r²SCAN single point with band energies (16 atoms, 4×4×4 k-mesh, bands at 32 k-points): 14 s on 16 vCPUs (AMD EPYC).", "Our DFT code, r²SCAN single point with band energies, 3 runs (16 atoms, 4×4×4 k-mesh): from 13 s (bands at 2 k-points) to 17 s (bands at 4 k-points) on 4 vCPUs (AMD EPYC), summing to 45 s.", "Our DFT code, HSE06 single point (16 atoms, 4×4×4 k-mesh): 1.7 min on 16 vCPUs (AMD EPYC).", "Our DFT code, HSE06 single point with band energies (16 atoms, 4×4×4 k-mesh, bands at 2 k-points): 2.8 min on 16 vCPUs (AMD EPYC).", "Our DFT code, r²SCAN DFPT permittivity and Born charges with their ground state (16 atoms, 3×3×3 k-mesh): 91 s on 16 vCPUs (AMD EPYC).", "Our DFT code, r²SCAN DFPT Γ-point phonons with their ground state (16 atoms, 3×3×3 k-mesh): 12 min on 16 vCPUs (AMD EPYC).", "pydefect, finite-size charge corrections, 35 runs: 2 to 4 s each on 4 vCPUs, summing to 74 s.", "Its runs, timed or not, include those on the perfect crystal, and any on an element, but not those behind its hull of competing phases."]}}